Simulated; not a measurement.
{"property": "XPS core-level shifts at a defect", "host": "β-Ga₂O₃", "formula": "Ga2O3", "space_group": "C2/m", "defect": "C on a site of O next to Cl on a site of O", "symbol": "C_O–Cl_O(-1)", "charge": -1, "series": ["Core-level shifts of C in β-Ga₂O₃", "Core-level shifts of Cl in β-Ga₂O₃", "Core-level shifts of the host's atoms around a guest on a site of O next to Cl on a site of O in β-Ga₂O₃"], "method": "Every value is calculated by DFT, and not measured, in the plane-wave PAW program VASP 6.6.1. The cell has 170 sites, on a lattice from r²SCAN in our DFT code, with one mean-value k-point, a cutoff of 410 eV, a finer grid for the density than usual and the PAW files C, Cl_GW, Ga_d_GW and O. The start is the lowest state of this charge in an earlier search of many sites, shapes and spins, in r²SCAN and HSE06. Its relaxation is in the meta-GGA r²SCAN, as a closed shell. That state's bonds, charges and core levels are used to choose at most three atoms, within 5.5 Å of the defect. On that structure, r²SCAN, the screened hybrid HSE06 and the GGA PBEsol give each one's binding energy as the difference of two total energies (ΔSCF), without and with a whole core hole. Its electron leaves the cell, the valence electrons relax, and the atoms and the other core electrons are held. The hole has no spin, and there is no spin–orbit coupling. Such an energy holds a constant of the PAW file, so only its shift is given, from a reference in the same supercell. Our own code aligns each cell with the perfect one by its far atoms' core levels, and takes out the potential of a charged defect's images, as Kumagai and Oba's point charges (Phys. Rev. B 89, 195205) in the crystal's calculated static permittivity. Bader charges are from critic2, with the smooth valence density summed in the whole density's basins, so they can differ from all-electron ones. The warm-ups start from neutral atoms' density, which in a charged cell draws a harmless warning from VASP's mixer (BRMIX).", "definitions": "A positive shift is to a higher binding energy. It's that between two peaks of one sample, with one Fermi level, in the limit of few defects. A defect that moves the Fermi level also moves all the peaks together, which isn't counted. A charged defect's own potential is counted, with no screening by free carriers or by a nearby defect of the other sign. The initial-state part is from the Kohn–Sham core level in the ground state, and the screening part is the rest, which is negative where the electrons screen the hole better than at the reference. The final state is the one that an SCF with a closed shell reached, and there are no satellites, widths or intensities. Few atoms lie beside a dilute defect, so a shift doesn't show that its peak could be seen. A small v is a vacancy.", "lab_check": "This method missed its lab check, whose mark was a mean miss of 25%. On 36 shifts of a host's atom with one or two known bonds changed, r²SCAN's mean miss was 0.63 eV, or 56% of the measured shifts' mean size (59% in HSE06 and 52% in PBEsol). Of the 34 that were measured at 0.3 eV or more, it gave 33 the right sign and 1 almost no shift, but it gave the smaller shift of Si–H in silicon the wrong sign. All are lines of O, C, Si, Ge or As, so no metal's line was checked, and none was measured at a lone defect in a bulk crystal. They are of the same bond at a surface, at an interface or in a film, where its strain, screening and charge differ. Our shift was too large in 13 of the 14 where our defect was charged (mostly O–H), and too small in 15 of the 22 where it was neutral. On 6 shifts between two forms of a guest, mostly in heavily doped or implanted samples, r²SCAN's mean miss was 2.55 eV (89%), with every sign right. Most of that miss is from two shifts in SiO₂ between forms of opposite charge, which it made about 2.5 times too large.", "known_error": "In our tests in r²SCAN, a cell about twice as large moved 35 shifts at 16 charged defects by a mean 0.02 eV (1.5% of their mean size) and at most 0.08, and 12 shifts at 6 neutral ones by a mean 0.04 eV (6%) and at most 0.15, at a deep defect in silicon. A cutoff of 600 eV with harder PAW files for the light elements moved 20 shifts by a mean 0.01 eV (0.7%). Like atoms' core levels in the perfect cells differ by up to 0.04 eV, and mostly by under 0.01, so a shift of under 0.1 eV means little. Searching 61 defects again, with three times the random moves, found a lower state at 7 of their 183 stable charges (4%).", "lines": [{"line": "C 1s", "atom": "C1", "which": "the defect's own C", "neighbours_in_r²SCAN": "4 Ga at 1.88 to 1.95 Å", "Bader_charge_in_r²SCAN_e": -1.51, "against": "the line of C_i(+4) in the same crystal", "note": "With the hole in the reference the lowest empty level lies only 0.03 eV in r²SCAN above the highest filled one, at this k-point, and the far atoms feel only part of the charge that they do of a hole in the perfect crystal (50% in r²SCAN). So some charge may have fallen towards that hole, or another final state may lie close by, and this shift is less sure.", "shift_eV": {"r²SCAN": -11.36, "HSE06": -11.89}, "no_value": {"PBEsol": "Its reference gave no value. With the core hole, the far atoms feel about half of the usual charge or less, by a rough test of ours. So unless a filled defect level is only polarised, the valence band may have given the defect much of an electron, leaving a hole spread over the cell, whose energy this cell can't give."}, "agreement_between_methods": "The two methods agree on the sign. They span 0.53 eV, or 5% of their mean size.", "parts_in_r²SCAN_eV": {"initial_state": -10.11, "screening": -1.25}, "alignment_and_images_included_in_r²SCAN_eV": -1.43, "reference_sites_in_r²SCAN": [{"neighbours": "3 O at 1.29 to 1.30 Å", "Bader_charge_e": 2.3}]}, {"line": "Cl 2p", "atom": "Cl2", "which": "the defect's own Cl", "neighbours_in_r²SCAN": "3 Ga at 2.20 to 2.50 Å and 2 O at 2.79 Å", "Bader_charge_in_r²SCAN_e": -0.66, "against": "the line of Cl_O(+1) in the same crystal", "shift_eV": {"r²SCAN": -1.27, "HSE06": -1.29, "PBEsol": -1.22}, "agreement_between_methods": "The three methods agree on the sign. They span 0.07 eV, or 6% of their mean size.", "parts_in_r²SCAN_eV": {"initial_state": -1.24, "screening": -0.03}, "alignment_and_images_included_in_r²SCAN_eV": -0.58, "reference_sites_in_r²SCAN": [{"neighbours": "3 Ga at 2.27 to 2.39 Å and 5 O at 2.84 to 2.88 Å", "Bader_charge_e": -0.63}]}, {"line": "Ga 2p", "atom": "Ga6", "which": "the Ga whose bonds the defect changes most, or one of several such, which is on or near a site of its own, 1.9 Å from the nearest part of the defect", "neighbours_in_r²SCAN": "1 C at 1.95 Å, 4 O at 1.98 to 2.09 Å and 1 Cl at 2.50 Å", "Bader_charge_in_r²SCAN_e": 1.76, "against": "the line of Ga on the same kind of site in the perfect crystal", "shift_eV": {"r²SCAN": -1.02, "HSE06": -1.07, "PBEsol": -0.95}, "shift_from_the_mean_line_of_all_its_sites_eV": {"r²SCAN": -1.06, "HSE06": -1.12, "PBEsol": -1.01}, "agreement_between_methods": "The three methods agree on the sign. They span 0.12 eV, or 12% of their mean size.", "parts_in_r²SCAN_eV": {"initial_state": -0.67, "screening": -0.35}, "alignment_and_images_included_in_r²SCAN_eV": -0.22, "reference_sites_in_r²SCAN": [{"share": 0.5, "neighbours": "4 O at 1.84 to 1.87 Å", "Bader_charge_e": 1.91, "shift_from_the_mean_eV": 0.04}, {"is_this_atom's": true, "share": 0.5, "neighbours": "6 O at 1.94 to 2.08 Å", "Bader_charge_e": 2.0, "shift_from_the_mean_eV": -0.04}]}], "structure_in_r²SCAN": {"shape": "One C lies on a 4-fold site of O, with 4 Ga at 1.88 to 1.95 Å. One Cl lies 0.51 Å from a 3-fold site of O, with 3 Ga at 2.20 to 2.50 Å and 2 O at 2.79 Å. Those two atoms are 2.94 Å apart. The site of O that holds C is of kind 1 of 3, which has 4 Ga at 1.87 to 2.07 Å in the perfect crystal. The site of O that holds Cl is of kind 3 of 3, which has 3 Ga at 1.84 to 1.94 Å in the perfect crystal.", "largest_force_eV_per_Å": 0.03, "triplet_above_the_closed_shell_at_this_structure_and_k_point_eV": 2.55, "nearest_and_most_shifted_atoms": {"columns": "atom, x, y and z (Å from the defect's middle), Bader charge (e), and initial-state shift (eV; C 1s, Cl 2p, Ga 2p and O 1s) from its own site in the perfect crystal, or for one of the defect's own atoms from its reference", "rows": ["C1 0.439 -0.002 -1.405 -1.51 -10.11", "Cl2 -0.439 0.002 1.405 -0.66 -1.24", "Ga3 1.781 0.004 -2.724 +1.66 -1.03", "Ga4 -1.307 -0.002 -2.241 +1.77 -0.85", "Ga5 0.399 -1.606 -0.304 +1.76 -0.67", "Ga6 0.395 1.612 -0.318 +1.76 -0.67", "Ga7 0.594 0.009 3.349 +1.85 +0.46", "O8 -2.563 1.537 2.362 -1.30 -0.39", "O9 -2.562 -1.538 2.365 -1.30 -0.40", "O10 -1.654 -1.730 -0.728 -1.32 -1.09", "O11 -1.652 1.737 -0.742 -1.32 -1.11", "O12 -0.956 -0.010 4.311 -1.30 -0.07", "O13 2.266 1.560 0.339 -1.30 -0.51", "O14 2.268 -1.559 0.352 -1.30 -0.50", "O15 -1.119 1.599 -3.371 -1.31 -0.59", "O16 -1.134 -1.611 -3.369 -1.31 -0.58"]}, "references": {"C_i(+4)": "One C lies between the sites, with 3 O at 1.29 to 1.30 Å. Of the host's other atoms, these have drawn apart: Ga–O from 1.94 to 2.81 Å and Ga–O from 1.94 to 2.80 Å.", "Cl_O(+1)": "One Cl lies 0.37 Å from a 3-fold site of O, with 3 Ga at 2.27 to 2.39 Å and 5 O at 2.84 to 2.88 Å. The site of O that holds Cl is of kind 3 of 3, which has 3 Ga at 1.84 to 1.94 Å in the perfect crystal."}, "primitive_cell_Å": ["0.0000 3.0398 0.0000", "-1.3888 0.0000 5.6410", "6.1283 -1.5199 0.0022"], "supercell_matrix": [[-2, -2, -1], [-4, 1, 0], [1, -1, -2]], "nearest_image_Å": 12.6}, "run_times": ["r²SCAN relaxation in VASP, with core levels and a triplet's single point, 3 runs (170 to 171 atoms): 1,402 to 2,735 s each on 16 vCPUs (AMD EPYC, Intel Xeon).", "r²SCAN relaxation of the perfect cell in VASP, with core levels (170 atoms): 1,010 s on 16 vCPUs (AMD EPYC).", "r²SCAN single point in VASP, and its Bader charges in critic2, 4 runs (170 to 171 atoms): 614 to 934 s each on 16 vCPUs (AMD EPYC).", "r²SCAN single points without a core hole and with each, in VASP, from a semilocal warm-up, 5 runs (170 to 171 atoms): 544 to 2,211 s each on 16 vCPUs (AMD EPYC, Intel Xeon).", "HSE06 single point without a core hole, in VASP, from a semilocal warm-up, 4 runs (170 to 171 atoms): 1,818 to 3,940 s each on 16 vCPUs (AMD EPYC, Intel Xeon).", "HSE06 single point with a core hole, in VASP, from a semilocal warm-up, 10 runs (170 to 171 atoms): 2,048 to 4,410 s each on 16 vCPUs (AMD EPYC, Intel Xeon).", "PBEsol single points without a core hole and with each, in VASP, from a semilocal warm-up, 5 runs (170 to 171 atoms): 425 to 1,249 s each on 16 vCPUs (AMD EPYC, Intel Xeon).", "PBEsol single point without a core hole, in VASP, from a semilocal warm-up (170 atoms): 371 s on 16 vCPUs (AMD EPYC)."]}